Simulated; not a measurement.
{"reaction": "Sn(OtBu)2 → Sn(OtBu) + OtBu", "what": "Loss of OtBu from bis(tert-butoxo)tin as a radical, in the gas", "ligands": {"OtBu": "tert-butoxo"}, "about": "Each species is calculated as one uncharged molecule in vacuum, in its lowest form found, whatever its form in a real solid, liquid or vapour. Molecules are chosen to fill series, and some have never been made.", "series": ["Loss of OtBu from M(OtBu)2 as a radical, in the gas", "Loss of X from SnX2 as a radical, in the gas"], "method": {"program": "The DFT code, in Gaussian basis sets, with all electrons and scalar relativity (X2C).", "structures": "Shapes, conformers and spins were searched with the learned potential OrbMol-v2. The lowest few of each spin were then relaxed in PBE0-D3(BJ), which also gave the harmonic vibrations. That used x2c-TZVPPall on C and H, and the energies' basis on other atoms.", "energies": "Single points on those structures, each with a search for lower electronic states, in x2c-TZVPPall (quadruple zeta from K on) with added diffuse functions, and with no counterpoise correction. Open shells are unrestricted, and so is a singlet where that lowers it. Each species has the spin that is lowest in ωB97M-V, which is the main method. ωB97M(2) is a double hybrid.", "CCSD(T)": "On restricted Hartree–Fock orbitals, in x2c-TZVPPall, plus MP2's change on going to x2c-QZVPPall with added diffuse functions. Hf to Hg instead have cc-pwCVTZ-PP and cc-pwCVQZ-PP, with core potentials. The valence is correlated, with any shells just under it, and the rest is frozen. It isn't extrapolated to a complete basis.", "thermal_terms": "An ideal gas at 1 bar, of rigid rotors with PBE0-D3(BJ)'s unscaled harmonic vibrations. The entropy of modes under about 100 cm⁻¹ is damped by Grimme's formula. Only one conformer counts, so entropies and free energies of floppy molecules are rough. All the methods share these terms, and the spin–orbit shift.", "charges_and_bond_orders": "Intrinsic charges and spin populations come from the DFT code's own form of intrinsic atomic orbitals, and bond orders are Wiberg–Mayer indices in similar orbitals.", "spin_orbit_coupling": "Its shift is that of self-consistent two-component PBE0, in a triple-zeta basis with spin–orbit core potentials on heavy atoms. A light degenerate radical has its first-order lowering instead, and a free F, Cl or Br atom has its hydride's shift plus that lowering (an atom's from the DFT code's built-in PBE atom)."}, "check_against_measurements": "This reaction counts as unchecked, as the check had too few cases like it. On 36 measured main-group bond enthalpies (nearly all to H, halogens or alkyls, and none of them to Ga or In), ωB97M-V is off by a mean of 10 kJ/mol (3.1%), and passes the marks that were set beforehand.", "check_of_the_search": "Of 139 random reactions that were searched again, with 2.5 times the effort and other random starts, 0 of 263 species and 2 of 32 saddles came out over 4 kJ/mol lower. The largest fall in a barrier was 41 kJ/mol (13%). The reaction enthalpies moved by a mean of 0.1 kJ/mol (0.04%). That leaves out 1 whose repeat hadn't ended.", "products_less_reactants": {"enthalpy_at_298_K_kJ_per_mol": {"ωB97M-V": 344.4, "PBE0-D3(BJ)": 330.1, "r²SCAN-D4": 331.1, "ωB97M(2)": 354.1, "CCSD(T)": 353.6}, "agreement": "The 5 values agree on its sign. They span 24 kJ/mol, or 7% of ωB97M-V's.", "its_parts_kJ_per_mol": {"ωB97M-V electronic energy": 361.6, "spin–orbit shift": -8.8, "PBE0-D3(BJ) zero-point energy": -8.8, "heating to 298 K": 0.3}, "PBE0-D3(BJ)_entropy_at_298_K_J_per_mol_K": 187, "ωB97M-V_Gibbs_energy_at_1_bar_kJ_per_mol": {"298 K": 289, "500 K": 248, "700 K": 207}, "D3(BJ)_dispersion's_part_of_PBE0's_value_kJ_per_mol": 16.2}, "the_broken_bond_in_PBE0-D3(BJ)": {"ligand": "OtBu", "distances_Å": {"Sn–O": 1.991}, "bond_order": 0.81, "relaxed_force_constant_N_per_m": 266, "ligand's_intrinsic_charge_e": -0.47, "ligand's_Bader_charge_e": -0.66, "electronic_energy_to_part_the_unrelaxed_fragments_kJ_per_mol": 353, "their_relaxation_afterwards_kJ_per_mol": {"the rest": -1, "the ligand": -5}}, "ceilings_on_the_rate": {"method": "A rough ceiling, as no path was searched: the equilibrium constant, times the rate at which the two products would rejoin if every collision of hard spheres 5 Å across did so, and at most kT/h. A barrier to rejoining, a change of spin or the need to line up makes the real rate lower, perhaps by powers of ten. It's the forward rate alone, in the high-pressure limit, so a small molecule at a reactor's pressure can be far slower, and a surface far faster. The rates aren't checked against measurements, and an error of 10 kJ/mol changes one 8-fold at 300 °C. The methods share their entropies, whose error can be tenfold too, and isn't in the spread.", "200 °C": {"log10_of_the_rate_per_s": {"ωB97M-V": -18.2, "PBE0-D3(BJ)": -16.7, "r²SCAN-D4": -16.8, "ωB97M(2)": -19.3, "CCSD(T)": -19.3}, "spread_across_methods_in_powers_of_ten": 2.7, "in_ωB97M-V": {"set_by": "the products' parting", "ΔH_kJ_per_mol": 343, "log10_of_the_prefactor_of_exp(−ΔH/RT)_per_s": 19.6}}, "300 °C": {"log10_of_the_rate_per_s": {"ωB97M-V": -11.5, "PBE0-D3(BJ)": -10.2, "r²SCAN-D4": -10.3, "ωB97M(2)": -12.4, "CCSD(T)": -12.4}, "spread_across_methods_in_powers_of_ten": 2.2, "in_ωB97M-V": {"set_by": "the products' parting", "ΔH_kJ_per_mol": 341, "log10_of_the_prefactor_of_exp(−ΔH/RT)_per_s": 19.6}}, "400 °C": {"log10_of_the_rate_per_s": {"ωB97M-V": -6.8, "PBE0-D3(BJ)": -5.7, "r²SCAN-D4": -5.8, "ωB97M(2)": -7.6, "CCSD(T)": -7.6}, "spread_across_methods_in_powers_of_ten": 1.9, "in_ωB97M-V": {"set_by": "the products' parting", "ΔH_kJ_per_mol": 340, "log10_of_the_prefactor_of_exp(−ΔH/RT)_per_s": 19.5}}}, "species": [{"species": "Sn(OtBu)2", "name": "bis(tert-butoxo)tin", "formula": "C8H18O2Sn", "spin": "singlet", "spins_tried": ["singlet", "triplet"], "starts_relaxed": {"by the learned potential": 38, "by DFT, until clearly higher": 3}, "in_PBE0-D3(BJ)": {"bonds_to_the_centre": [{"ligand": "OtBu", "count": 1, "distances_Å": {"Sn–O": 1.991}, "bond_order": 0.81, "relaxed_force_constant_N_per_m": 266, "ligand's_intrinsic_charge_e": -0.47}, {"ligand": "OtBu", "count": 1, "distances_Å": {"Sn–O": 1.964}, "bond_order": 0.88, "relaxed_force_constant_N_per_m": 298, "ligand's_intrinsic_charge_e": -0.46}], "angles_degrees": {"O–Sn–O": [97]}, "centre's_charge_e": {"intrinsic": 0.92, "Bader": 1.3}, "dipole_moment_D": 1.91, "highest_filled_level_eV": -6.96, "orbital_gap_eV": 5.1, "zero_point_energy_kJ_per_mol": 657.3, "entropy_at_298_K_J_per_mol_K": 514, "strongest_harmonic_infrared_bands_[cm⁻¹,km/mol]": [[991, 274], [1215, 226], [1229, 114], [3046, 113], [3129, 158]], "atoms_Å": "Sn 0.000 0.000 0.000; C 2.075 2.959 -1.788; C 0.782 2.846 -0.990; C -0.239 3.855 -1.500; C 1.061 3.093 0.488; O 0.246 1.559 -1.215; H 2.511 3.956 -1.699; H 2.805 2.229 -1.431; H 1.880 2.758 -2.843; H -0.455 3.666 -2.553; H 0.129 4.878 -1.398; H -1.171 3.765 -0.939; H 0.145 2.996 1.077; H 1.455 4.098 0.648; H 1.798 2.382 0.872; C -1.734 -2.470 -3.084; C -1.141 -1.118 -2.711; C -2.172 -0.016 -2.918; C 0.106 -0.843 -3.541; O -0.796 -1.200 -1.335; H -2.613 -2.676 -2.471; H -2.029 -2.491 -4.135; H -1.003 -3.261 -2.912; H -2.494 0.025 -3.961; H -3.050 -0.206 -2.297; H -1.748 0.952 -2.647; H 0.533 0.123 -3.269; H 0.850 -1.623 -3.364; H -0.131 -0.832 -4.607"}}, {"species": "Sn(OtBu)", "name": "(tert-butoxo)tin", "formula": "C4H9OSn", "spin": "doublet", "⟨S²⟩_in_ωB97M-V": 0.753, "spins_tried": ["doublet", "quartet"], "starts_relaxed": {"by the learned potential": 50, "by DFT, until clearly higher": 2}, "in_PBE0-D3(BJ)": {"bonds_to_the_centre": [{"ligand": "OtBu", "count": 1, "distances_Å": {"Sn–O": 1.977}, "bond_order": 0.94, "relaxed_force_constant_N_per_m": 290, "ligand's_intrinsic_charge_e": -0.44}], "centre's_charge_e": {"intrinsic": 0.44, "Bader": 0.65}, "centre's_intrinsic_spin_population": 0.97, "dipole_moment_D": 1.04, "highest_filled_level_eV": -4.48, "orbital_gap_eV": 2.01, "zero_point_energy_kJ_per_mol": 327.3, "entropy_at_298_K_J_per_mol_K": 378, "strongest_harmonic_infrared_bands_[cm⁻¹,km/mol]": [[976, 147], [1213, 125], [1384, 50], [3111, 57], [3133, 61]], "atoms_Å": "Sn 0.000 0.000 0.000; C 1.997 -2.636 1.265; C 1.833 -1.363 2.084; C 3.139 -1.010 2.781; C 0.716 -1.533 3.106; O 1.531 -0.275 1.221; H 2.272 -3.482 1.899; H 2.777 -2.500 0.513; H 1.061 -2.883 0.757; H 3.023 -0.084 3.346; H 3.444 -1.802 3.469; H 3.929 -0.864 2.044; H 0.579 -0.608 3.670; H 0.942 -2.337 3.810; H -0.223 -1.778 2.602"}}, {"species": "OtBu", "name": "tert-butoxyl radical", "formula": "C4H9O", "smiles": "CC(C)(C)[O]", "spin": "doublet", "⟨S²⟩_in_ωB97M-V": 0.754}], "run_times": ["search over shapes, conformers and spins, with the learned potential OrbMol-v2, 3 runs (14 to 29 atoms): 17 to 362 s each on 4 vCPUs (AMD EPYC, Intel Xeon).", "PBE0-D3(BJ) relaxations and vibrations, in the DFT code (29 atoms): 363 s on 16 vCPUs (AMD EPYC).", "single points in four functionals, with PBE0's charges and bond orders, in the DFT code (29 atoms): 155 s on 16 vCPUs (AMD EPYC).", "PBE0-D3(BJ) relaxations and vibrations, in the DFT code (15 atoms): 244 s on 8 vCPUs (AMD EPYC).", "single points in four functionals, with PBE0's charges and bond orders, in the DFT code (15 atoms): 200 s on 8 vCPUs (AMD EPYC).", "PBE0-D3(BJ) relaxations and vibrations, in the DFT code (14 atoms): 50 s on 4 vCPUs (AMD EPYC).", "single points in four functionals, with PBE0's charges and bond orders, in the DFT code (14 atoms): 85 s on 4 vCPUs (AMD EPYC).", "PBE0 single points without and with spin–orbit coupling, in the DFT code (29 atoms): 39 s on 8 vCPUs (AMD EPYC).", "CCSD(T) in a triple-zeta basis, and MP2 in a quadruple-zeta one, in the DFT code (29 atoms): 51 s on one H100.", "PBE0 single points without and with spin–orbit coupling, in the DFT code, 2 runs (14 to 15 atoms): 50 to 85 s each on 4 vCPUs (AMD EPYC).", "CCSD(T) in a triple-zeta basis, and MP2 in a quadruple-zeta one, in the DFT code, 2 runs (14 to 15 atoms): 158 to 1,170 s each on 16 vCPUs (AMD EPYC).", "PBE0-D3(BJ) single points of the two unrelaxed fragments, in the DFT code (15 atoms): 23 s on 8 vCPUs (AMD EPYC)."]}